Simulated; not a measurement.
{"formula": "GeOSe", "space_group": "P2_1/c", "property": "relaxed structure and formation energy", "method": {"name": "r²SCAN+rVV10", "program": "dft", "known_error": "On layered crystals in our tests, it missed measured formation enthalpies by 0.08 eV per atom and volumes by 1.9% on average. Its competing phases and elements may have used any of our builds. Put on one zero, their energies agreed within 0.13 meV per atom in nine of ten, but about one magnetic run in fifty ended in another state."}, "notes": ["The hull is built from a list of measured and predicted phases of these elements, in the same method. Most of those were relaxed by a learned potential and then loosely by DFT, which in a few left the potential's cell as it was.", "The gap in r²SCAN+rVV10 is typically 20 to 30% too narrow, by our tests."], "caution": "Some of these results are doubtful; see the notes after them.", "values": {"formation_energy_eV_per_atom": -0.998, "energy_above_hull_meV_per_atom": 104, "cohesive_energy_eV_per_atom": 4.2, "band_gap_eV": 2.31, "gap_is_direct": false, "least_direct_gap_eV": 2.32, "density_g_per_cm3": 4.27, "volume_Å3_per_atom": 21.71, "magnetic_order": "none", "dimensions_of_bonding": 2, "is_polar": false, "nearest_neighbours_Å": {"Ge–O": 1.76, "Ge–Se": 2.34}, "neighbours": {"Ge": "2 O at 1.76 and 1.77 Å (103° apart) and 2 Se at 2.34 and 2.35 Å [GeO₂Se₂ tetrahedron, angles 102 to 122°]", "O": "2 Ge at 1.76 and 1.77 Å (132° apart)", "Se": "2 Ge at 2.34 and 2.35 Å (101° apart)"}, "shortest_distances_of_other_pairs_Å": {"Ge–Ge": 3.22}, "lowest_mixture_of_other_formulas": [{"formula": "GeO2", "space_group": "P4_2/mnm", "share_of_atoms": 0.5, "formation_energy_eV_per_atom": -1.903, "structure_is_from": "the Materials Project"}, {"formula": "GeSe2", "space_group": "I-42d", "share_of_atoms": 0.5, "formation_energy_eV_per_atom": -0.301, "structure_is_from": "the Materials Project"}], "energy_above_that_mixture_meV_per_atom": 104}, "structure": {"cell": {"a": 7.52, "b": 4.986, "c": 7.128, "beta": 102.85}, "sites": [["Ge", "4e", 0.139, 0.1841, 0.2831], ["O", "4e", 0.0664, 0.6471, 0.7185], ["Se", "4e", 0.3357, 0.1806, 0.5893]], "relaxed_in": "r²SCAN+rVV10", "before_relaxation": {"source": "a calculated one from the Alexandria database", "space_group": "P2_1/c", "cell": {"a": 9.049, "b": 5.147, "c": 7.226, "beta": 110.29}, "sites": [["Ge", "4e", 0.1205, 0.1908, 0.3039], ["O", "4e", 0.0553, 0.6328, 0.7261], ["Se", "4e", 0.2929, 0.1731, 0.6396]]}}, "notes_on_the_results": {"notes": ["DFT reaches this structure both by itself and after a learned potential has taken the relaxation's first steps. No distortion of lower symmetry was looked for, except any that an order of spins or orbitals brings, so the crystal may be unstable against one.", "The crystal's relaxation moved far from the starting structure.", "Through its 2 O and 2 Se, Ge shares corners with 4 Ge (Ge–O/Se–Ge 101 to 132°).", "The strongest bonds, judged by their lengths, form layers, and the shortest contact between those is Se–Se at 3.52 Å.", "The formation energy is relative to diamond Ge, O₂ molecules and trigonal Se.", "No moments survive from a start with parallel spins.", "The band gap is indirect, from a point near k = (0.1, 0, 0.1) to Γ. At their nearest, the two edges' k-points lie 0.13 Å⁻¹ apart. The least direct gap lies at Γ. Here k is in the reciprocal axes of the conventional cell."]}, "run_times": {"relaxation_and_ground_state": ["The learned potential PET-MAD, first guess at the structure, which DFT may not use (12 atoms): 14 s on 4 vCPUs (AMD EPYC).", "r²SCAN+rVV10 single point, 2 runs (12 atoms, 36 k-points, spin-polarised): 17 to 19 s each on 4 vCPUs (AMD EPYC).", "r²SCAN+rVV10 relaxation, 3 runs (12 atoms): from 10 s (150 k-points, 2 steps) to 18 s (36 k-points, 11 steps) on 16 vCPUs (AMD EPYC), summing to 40 s.", "r²SCAN+rVV10 relaxation (12 atoms, 24 k-points, 7 steps): 21 s on 4 vCPUs (AMD EPYC).", "r²SCAN+rVV10 single point with band energies (12 atoms, 36 k-points, bands at 103 k-points): 10 s on 16 vCPUs (AMD EPYC).", "r²SCAN+rVV10 single point with band energies (12 atoms, 36 k-points, bands at 15 k-points): 8 s on 4 vCPUs (AMD EPYC).", "Together these used 19 vCPU-minutes."]}}